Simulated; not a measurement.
{"formula": "CaMnO(BO3)", "space_group": "Pnma", "property": "effective masses", "method": {"name": "r²SCAN+U without spin–orbit coupling or phonons, as the bare bands' conductivity masses, averaged over each edge's carriers at 300 K", "program": "The DFT code and BoltzTraP2 26.3.1", "known_error": "We have no test on magnets, whose masses depend strongly on the functional and the U."}, "notes": ["A carrier's mass is the harmonic mean over directions.", "The distance to the next band is the least at one k-point, among the states within 0.1 eV of the edge.", "A density-of-states mass is that of one band with both spins which would hold as many carriers.", "The moments are held in their order, which a real crystal may have lost at 300 K. Another order, even of nearly the same energy, can halve or double a heavy mass.", "These masses can depend strongly on the U, and with the same U two codes differed by a quarter in one of our tests. Real carriers in such a crystal may hop as small polarons, which are left out.", "Coordinates of k are in the reciprocal axes of the conventional cell.", "The remaining notes are on the crystal's structure and ground state.", "In our tests on oxides, the gap in r²SCAN with a U missed measured ones by 0.5 eV on average, and was about as often too wide as too narrow.", "r²SCAN+U can choose the wrong magnetic order, or give one to a crystal that really has none."], "caution": "Some of these results are doubtful; see the notes after them.", "structure": {"cell": {"a": 5.899, "b": 5.884, "c": 8.81}, "sites": [["Ca", "4c", 0.0264, 0.25, 0.341], ["Mn", "4a", 0, 0, 0], ["B", "4c", 0.1816, 0.25, 0.7303], ["O", "4c", 0.1472, 0.25, 0.0864], ["O", "4c", 0.2205, 0.25, 0.5759], ["O", "8d", 0.1608, 0.0443, 0.8058]], "relaxed_in": "r²SCAN+U (U = 1.7 eV on Mn)", "starting_structure": "a guess, made by putting other elements into another crystal's structure, and relaxing or resizing it with learned potentials"}, "values": {"electron_mass_mₑ": 2.9, "electron_masses_by_direction_mₑ": {"along c": 2.4, "along b": 2.5, "along a": 4.8}, "electron_density_of_states_mass_mₑ": 2.7, "effective_density_of_conduction_states_at_300_K_per_cm3": 1.1e+20, "conduction_bottom_at": "zone-boundary point k = (0, 0.5, 0.5)", "distance_to_the_next_conduction_band_of_its_spin_eV": 0.0, "distance_to_the_conduction_bottom_of_the_other_spin_eV": 1.05, "hole_mass_mₑ": 2.3, "hole_masses_by_direction_mₑ": {"along c": 1.6, "along b": 2.1, "along a": 5.4}, "hole_density_of_states_mass_mₑ": 1.6, "effective_density_of_valence_states_at_300_K_per_cm3": 5.1e+19, "valence_top_at": "Γ", "distance_to_the_next_valence_band_of_its_spin_eV": 0.28, "distance_to_the_valence_top_of_the_other_spin_eV": 1.54}, "ground_state": {"method": "r²SCAN+U", "program": "dft", "energy_above_hull_meV_per_atom": 0, "magnetic_order": "ferromagnetic", "kind_of_order_is_decided_in_this_method": false}, "notes_on_the_results": {"notes": ["Two bands of one spin meet at the conduction bottom.", "The gap of these bands, 1.94 eV, is well under HSE06's, 3.46, but HSE06 can overstate the gaps of such compounds, so either may be the nearer.", "The remaining notes are on the crystal's structure and ground state.", "The magnetic order is undecided, since the lowest states are too close to rank with confidence.", "The gap depends on the order: in r²SCAN+U and on the same k-points, another state, with opposed spins and no net moment, has a gap that is 0.20 eV wider."]}, "run_times": {"this_property": ["r²SCAN+U single point with band energies, 5 runs (28 atoms, 160 k-points, spin-polarised): from 30 s (bands at 45 k-points) to 75 s (bands at 320 k-points) on 16 vCPUs (AMD EPYC), summing to 4.5 min.", "BoltzTraP2, band interpolation and Boltzmann transport (28 atoms, 8 bands, 498 irreducible k-points): 6 s on 4 vCPUs (AMD EPYC).", "Together these used 72 vCPU-minutes."]}}